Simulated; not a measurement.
{"formula": "RbCaCdCl5", "space_group": "C2/c", "property": "Bader charges", "method": {"name": "r²SCAN+rVV10, with Bader's analysis of the density", "program": "our DFT code", "known_error": "In our tests on over 100 crystals, our DFT code's and VASP's mean charges of an element differed by 0.01 e in the median, and by about 0.3 e at most, in perchlorates, where our DFT code's match a calculation with all the electrons."}, "notes": ["Sites are numbered by element in the order of the structure's list, and are given only where an element's atoms differ by 0.05 e or more.", "A Bader charge is not an oxidation state: in a salt it's usually smaller, and in an alloy it also counts how the atoms share the space.", "Our own script averages the atoms' charges, and gives any maximum of the density on a bond between two like atoms of a non-metal or metalloid to those atoms.", "The remaining notes are on the crystal's structure and ground state.", "The gap of a halide in r²SCAN+rVV10 is typically 25 to 35% too narrow, by our tests."], "values": {"mean_charges_e": {"Rb": 0.88, "Ca": 1.6, "Cd": 1.18, "Cl": -0.73}, "charges_of_unlike_sites_e": {"Cl1": -0.8, "Cl2": -0.71, "Cl3": -0.72}, "mean_basin_volumes_Å3": {"Rb": 28.9, "Ca": 13.1, "Cd": 20.2, "Cl": 35.9}}, "structure": {"cell": {"a": 8.875, "b": 12.19, "c": 9.742, "beta": 111.35}, "sites": [["Rb", "4e", 0, 0.3446, 0.25], ["Ca", "4a", 0, 0, 0], ["Cd", "4e", 0, 0.6825, 0.25], ["Cl", "4e", 0, 0.0818, 0.25], ["Cl", "8f", 0.118, 0.2052, 0.6043], ["Cl", "8f", 0.1836, 0.4356, 0.9496]], "relaxed_in": "r²SCAN+rVV10", "starting_structure": "a calculated one from the Alexandria database"}, "ground_state": {"method": "r²SCAN+rVV10", "program": "our DFT code", "energy_above_hull_meV_per_atom": 60, "magnetic_order": "none"}, "run_times": {"this_property": ["Our DFT code, r²SCAN+rVV10 single point with Bader charges (16 atoms, 84 k-points): 8 s on 16 vCPUs (AMD EPYC)."]}}